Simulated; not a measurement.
{"material": "amorphous SiO₂/largely crystalline HfO₂ with an oxide layer of Zr, at 3.6×10¹⁴ cations/cm²", "family": "thinner and thicker dipole layers between amorphous silica and largely crystalline hafnia", "design": {"dopant": "Zr", "codopant": null, "share": 50, "cations": 4}, "added_cations_1e14_per_cm2": {"Zr": 3.63}, "method": "Learned potentials made this structure. NEP89 quenched the two films, and PET-MAD relaxed them, and then, with every mass set to 25 u, melted the middle of the stack at 5000 K, held it at 3200 K for 4.5 ps, cooled it to 1400 K in 9 ps and then to 100 K, and relaxed it. r²SCAN at 500 eV (PAW, Γ point, dipole correction) then relaxed it for up to 12 steps, towards 0.12 eV/Å. Atoms tagged 0 stayed where the potentials put them, and those tagged 2 moved as one body. The undoped stacks' and crystalline oxides' values were calculated beforehand in the DFT code, with the same PAW files. A threshold shift is the vacuum step of a blank, which is the same stack with a layer of HfO₂, less this stack's. The blank's layer has as many cations as this one. What HSE06 adds to the blank is taken from a blank with eight. No cell was tested for whether bonds still join the silica to the hafnia.", "check_against_measurements": "At this dose the method failed its check. With La, Al and Y, mean shifts from the blank were 0.165 V off, where predicting no shift gives 0.166, though the three came out in the measured order. From the stack with no layer, which wasn't the check's zero, they were 0.05 V off. The measured values were interpolated or scaled from other doses, and the other elements and quantities are unchecked at this one. No measured shift was compared for Zr.", "limits": "There is no silicon channel, gate metal or fixed charge, and the layer was put at the interface by hand. The potentials have no explicit long-range electrostatics. PET-MAD's energies favour large dipoles more than r²SCAN's do, so it probably exaggerates differences between layers. The slab's free faces can set its gap. The melt's height is fixed by an assumed volume for each oxide, which the added thickness mostly repeats.", "note": "This is one small glass. Its step scatters from glass to glass by 0.6 to 1.2 V, depending on the layer, so only the mean of many is a prediction. A state's shares are as the DFT code divides it among the atoms, and another division would give other shares.", "zero_of_the_shifts": "The blank only adds HfO₂ to HfO₂, which should shift nothing, yet its vacuum step lies 0.21 ± 0.05 V from that of the stack with no layer, for an unknown cause. So the zero of these shifts is unsure by about that much, and those from the blank were mostly more negative than the measured ones. This layer's mean shift is negative from the blank and positive from the stack with no layer, so the calculation doesn't show which way it moves a threshold.", "threshold_shift_of_all_cells_V": {"mean": -0.005, "standard_error": 0.066, "cells": 126, "mean_from_the_stack_with_no_layer": 0.207}, "r2SCAN": {"vacuum_step_hafnia_less_silica_eV": -1.209, "slab_gap_eV": 4.225, "highest_filled_state_shares": {"O": 0.95, "Si": 0.0, "Hf": 0.05, "Zr": 0.0}, "lowest_empty_state_shares": {"O": 0.42, "Si": 0.0, "Hf": 0.58, "Zr": 0.0}, "threshold_shift_V": -0.063, "largest_force_left_eV_per_angstrom": 0.106, "dopants": {"Zr": {"effective_coordination_number": 4.22, "oxygen_bond_angstrom": 2.009, "share_of_its_oxygens_on_Si": 0.38, "share_of_its_oxygens_on_Hf": 0.69}}, "Si_O_Si_bridges": 40, "oxygens_on_one_Si": 17, "O_O_bonds": 0}, "structure_from_the_learned_potentials": {"cell_angstrom": [10.5, 10.5, 28.0], "elements": "O Si O O O Si Si Si Si O O Si O O O O Si O O O O O O Si O Si O O O O O Si O O O O Si O O Si O O Si O Si Si O O O Si Si Si Si O Si Si O Si O O O Si Si O O O O O O O O O O Hf O O O Hf Hf Hf O O O Hf O O O O Hf Hf Hf Hf O Hf Hf O O O O O Hf Hf O O O Hf Hf Hf O O O O O O O Hf O O O O O O O Hf O O Hf Hf Hf O O Hf O O O O Hf O O O O O O Hf O Zr O O O Zr Zr O O O O Zr", "tags": "100111011111110000011000110101110111101010111000010100011101000001110001222211122121211111112122112221212221222211121112211212122111221122112212111111111111", "positions_angstrom": [[4.984, 8.637, 11.769], [4.524, 10.298, 5.887], [1.972, 4.996, 6.433], [3.86, 10.442, 10.178], [0.23, 3.492, 12.445], [3.637, 1.974, 13.394], [3.104, 3.962, 7.003], [1.864, 5.345, 17.559], [5.288, 7.658, 10.414], [0.97, 8.312, 10.329], [8.143, 6.912, 12.811], [1.117, 8.891, 11.84], [4.142, 0.59, 12.714], [7.382, 2.46, 10.0], [4.598, 0.019, 7.525], [3.506, 0.895, 5.223], [0.924, 6.164, 6.898], [7.426, 4.479, 6.28], [9.435, 8.549, 8.597], [10.24, 8.656, 12.656], [6.322, 0.402, 11.212], [1.912, 10.171, 6.828], [0.801, 6.593, 8.467], [9.848, 1.529, 6.231], [1.05, 8.008, 15.006], [8.055, 6.388, 11.248], [3.828, 8.836, 5.662], [6.388, 9.486, 14.022], [4.62, 3.964, 6.336], [3.076, 1.791, 14.868], [2.066, 4.818, 10.817], [10.389, 7.527, 9.449], [3.237, 8.404, 8.181], [8.754, 9.47, 15.199], [5.724, 5.617, 12.925], [5.352, 1.219, 18.532], [4.853, 10.306, 11.505], [7.57, 10.186, 7.48], [7.182, 1.208, 15.256], [2.565, 8.672, 6.707], [2.315, 8.071, 12.582], [9.697, 3.078, 6.638], [7.265, 10.088, 15.238], [4.168, 6.511, 10.185], [4.726, 4.458, 12.543], [2.15, 1.126, 6.106], [9.974, 0.565, 7.544], [9.91, 5.659, 6.514], [6.497, 2.114, 6.867], [3.499, 5.002, 10.03], [7.138, 0.727, 6.296], [7.745, 1.105, 10.822], [8.919, 4.444, 6.986], [8.658, 4.427, 8.604], [4.135, 9.626, 8.81], [7.386, 4.001, 9.53], [5.423, 8.706, 9.217], [1.755, 4.281, 12.358], [6.092, 4.233, 8.482], [3.256, 4.994, 13.084], [2.488, 2.455, 7.002], [8.942, 10.105, 8.362], [6.124, 3.7, 6.939], [1.508, 7.546, 6.224], [8.492, 1.073, 5.452], [7.58, 4.864, 10.894], [8.617, 0.163, 9.828], [9.412, 6.674, 10.428], [3.309, 4.565, 8.468], [6.03, 0.002, 5.351], [0.724, 1.404, 5.374], [4.554, 4.119, 10.953], [3.527, 2.736, 20.959], [5.277, 3.853, 21.24], [0.03, 5.263, 20.758], [5.27, 5.224, 22.709], [5.387, 9.191, 19.09], [4.328, 2.909, 17.808], [9.506, 3.028, 17.649], [7.03, 1.27, 22.349], [7.028, 0.013, 20.768], [8.326, 6.557, 18.689], [1.776, 10.473, 22.721], [6.144, 7.493, 13.595], [7.025, 7.987, 20.95], [4.366, 7.402, 14.731], [3.6, 8.865, 17.082], [0.251, 4.955, 17.806], [7.021, 5.079, 18.51], [7.004, 0.016, 18.625], [1.432, 1.484, 16.046], [1.663, 8.208, 16.948], [3.516, 5.264, 20.758], [9.547, 7.897, 14.325], [8.781, 3.851, 21.243], [8.774, 5.226, 22.71], [0.542, 1.779, 18.025], [6.612, 9.626, 16.73], [8.783, 10.474, 22.72], [5.278, 10.474, 22.723], [5.275, 9.104, 21.25], [3.704, 10.275, 18.597], [3.524, 0.012, 20.766], [9.598, 6.11, 15.183], [0.03, 2.736, 20.96], [3.521, 6.515, 22.344], [1.778, 3.854, 21.246], [10.385, 10.343, 18.5], [0.029, 0.014, 20.762], [0.024, 7.988, 20.953], [5.281, 2.416, 22.769], [1.77, 7.667, 22.773], [0.452, 1.027, 14.337], [5.451, 3.909, 19.133], [8.587, 1.182, 17.991], [3.529, 1.267, 22.349], [10.381, 8.218, 17.868], [5.098, 3.525, 16.174], [0.067, 3.165, 15.819], [1.78, 2.416, 22.777], [5.275, 7.664, 22.771], [2.69, 4.065, 17.992], [1.299, 10.492, 11.675], [7.022, 6.517, 22.339], [8.064, 3.885, 13.934], [7.02, 5.262, 20.754], [2.485, 6.82, 14.092], [8.776, 9.104, 21.246], [0.03, 1.265, 22.35], [3.066, 1.302, 17.461], [0.938, 10.152, 16.681], [10.198, 6.56, 18.987], [7.032, 2.738, 20.956], [8.771, 7.666, 22.77], [6.792, 7.224, 10.686], [7.739, 3.868, 16.825], [1.773, 9.104, 21.247], [3.523, 7.987, 20.959], [5.648, 6.315, 17.728], [1.805, 9.539, 19.089], [1.774, 5.224, 22.72], [8.779, 2.417, 22.776], [8.679, 9.432, 19.203], [0.023, 6.518, 22.343], [4.986, 3.023, 13.36], [0.187, 1.398, 12.512], [1.028, 5.48, 13.362], [1.852, 6.692, 18.508], [8.722, 1.321, 12.078], [5.43, 7.816, 16.602], [9.901, 4.42, 14.331], [8.71, 3.925, 19.205], [2.468, 2.687, 12.48], [2.24, 6.085, 16.151], [6.911, 7.227, 15.334], [6.756, 3.102, 15.162]]}, "structure_after_r2SCAN": {"cell_angstrom": [10.5, 10.5, 28.0], "elements": "O Si O O O Si Si Si Si O O Si O O O O Si O O O O O O Si O Si O O O O O Si O O O O Si O O Si O O Si O Si Si O O O Si Si Si Si O Si Si O Si O O O Si Si O O O O O O O O O O Hf O O O Hf Hf Hf O O O Hf O O O O Hf Hf Hf Hf O Hf Hf O O O O O Hf Hf O O O Hf Hf Hf O O O O O O O Hf O O O O O O O Hf O O Hf Hf Hf O O Hf O O O O Hf O O O O O O Hf O Zr O O O Zr Zr O O O O Zr", "tags": "100111011111110000011000110101110111101010111000010100011101000001110001222211122121211111112122112221212221222211121112211212122111221122112212111111111111", "positions_angstrom": [[4.984, 8.62, 11.722], [4.524, 10.298, 5.887], [1.972, 4.996, 6.433], [3.851, 10.439, 10.169], [0.205, 3.505, 12.347], [3.586, 1.966, 13.328], [3.104, 3.962, 7.003], [1.745, 5.347, 17.425], [5.292, 7.658, 10.367], [0.975, 8.343, 10.274], [8.115, 6.937, 12.757], [1.112, 8.929, 11.777], [4.116, 0.573, 12.694], [7.372, 2.452, 9.963], [4.598, 0.019, 7.525], [3.506, 0.895, 5.223], [0.924, 6.164, 6.898], [7.426, 4.479, 6.28], [9.435, 8.549, 8.597], [10.219, 8.71, 12.571], [6.298, 0.407, 11.175], [1.912, 10.171, 6.828], [0.801, 6.593, 8.467], [9.848, 1.529, 6.231], [0.997, 8.022, 14.893], [8.047, 6.386, 11.209], [3.828, 8.836, 5.662], [6.388, 9.477, 13.86], [4.62, 3.964, 6.336], [3.008, 1.815, 14.797], [2.05, 4.842, 10.762], [10.388, 7.527, 9.438], [3.237, 8.404, 8.181], [8.708, 9.539, 15.11], [5.731, 5.567, 12.928], [5.211, 1.224, 18.38], [4.845, 10.293, 11.491], [7.57, 10.186, 7.48], [7.082, 1.247, 15.069], [2.565, 8.672, 6.707], [2.297, 8.094, 12.514], [9.697, 3.078, 6.638], [7.206, 10.128, 15.092], [4.152, 6.53, 10.156], [4.698, 4.46, 12.499], [2.15, 1.126, 6.106], [9.974, 0.565, 7.544], [9.91, 5.659, 6.514], [6.497, 2.114, 6.867], [3.491, 5.026, 10.005], [7.138, 0.727, 6.296], [7.72, 1.104, 10.799], [8.919, 4.444, 6.986], [8.658, 4.427, 8.604], [4.135, 9.626, 8.81], [7.384, 3.997, 9.521], [5.437, 8.719, 9.184], [1.725, 4.291, 12.287], [6.092, 4.233, 8.482], [3.235, 5.001, 13.028], [2.488, 2.455, 7.002], [8.942, 10.105, 8.362], [6.124, 3.7, 6.939], [1.508, 7.546, 6.224], [8.492, 1.073, 5.452], [7.589, 4.85, 10.886], [8.62, 0.164, 9.828], [9.42, 6.671, 10.419], [3.309, 4.565, 8.468], [6.03, 0.002, 5.351], [0.724, 1.404, 5.374], [4.548, 4.136, 10.91], [3.384, 2.726, 20.768], [5.134, 3.842, 21.049], [-0.113, 5.253, 20.567], [5.127, 5.213, 22.518], [5.269, 9.176, 18.874], [4.213, 2.914, 17.633], [9.374, 3.036, 17.462], [6.886, 1.26, 22.159], [6.884, 0.003, 20.577], [8.178, 6.56, 18.526], [1.633, 10.463, 22.531], [6.108, 7.471, 13.575], [6.881, 7.977, 20.76], [4.323, 7.418, 14.658], [3.479, 8.902, 16.921], [0.131, 4.953, 17.632], [6.887, 5.07, 18.316], [6.882, 0.051, 18.449], [1.321, 1.488, 15.925], [1.563, 8.214, 16.848], [3.372, 5.253, 20.567], [9.515, 7.963, 14.242], [8.637, 3.841, 21.052], [8.63, 5.216, 22.519], [0.392, 1.766, 17.87], [6.508, 9.691, 16.561], [8.639, 10.464, 22.529], [5.134, 10.464, 22.532], [5.131, 9.094, 21.059], [3.574, 10.292, 18.436], [3.381, 0.002, 20.575], [9.536, 6.144, 15.048], [-0.114, 2.726, 20.77], [3.377, 6.504, 22.153], [1.634, 3.844, 21.056], [10.24, 10.339, 18.318], [-0.114, 0.004, 20.571], [-0.12, 7.978, 20.763], [5.138, 2.406, 22.578], [1.626, 7.657, 22.582], [0.398, 1.014, 14.201], [5.33, 3.897, 18.952], [8.442, 1.197, 17.791], [3.385, 1.257, 22.159], [10.242, 8.208, 17.695], [5.018, 3.557, 16.033], [-0.023, 3.168, 15.661], [1.637, 2.406, 22.586], [5.132, 7.654, 22.581], [2.564, 4.058, 17.853], [1.326, 10.524, 11.6], [6.879, 6.507, 22.148], [8.017, 3.895, 13.781], [6.877, 5.252, 20.563], [2.449, 6.834, 14.015], [8.632, 9.094, 21.055], [-0.114, 1.255, 22.159], [2.917, 1.323, 17.35], [0.832, 10.149, 16.532], [10.044, 6.554, 18.808], [6.888, 2.727, 20.765], [8.627, 7.656, 22.58], [6.785, 7.184, 10.599], [7.644, 3.904, 16.637], [1.63, 9.094, 21.056], [3.379, 7.977, 20.768], [5.492, 6.313, 17.613], [1.671, 9.512, 18.907], [1.631, 5.214, 22.529], [8.635, 2.407, 22.586], [8.531, 9.436, 19.013], [-0.12, 6.508, 22.152], [4.94, 3.007, 13.284], [0.155, 1.408, 12.391], [1.005, 5.493, 13.274], [1.714, 6.685, 18.385], [8.673, 1.332, 12.064], [5.332, 7.87, 16.561], [9.835, 4.456, 14.196], [8.584, 3.923, 19.021], [2.444, 2.697, 12.4], [2.16, 6.092, 16.035], [6.85, 7.274, 15.317], [6.66, 3.142, 14.968]]}, "run_times": ["melt and quench of 2 cells with the learned potential PET-MAD, 64 runs (156 atoms): 1,876 to 5,556 s each on 4 vCPUs (AMD EPYC, Intel Xeon).", "r²SCAN relaxation, 128 runs (156 atoms): 100 to 693 s each on 16 vCPUs (AMD EPYC, Intel Xeon).", "HSE06 single point, 4 runs (156 atoms): 367 to 879 s each on 16 vCPUs (AMD EPYC, Intel Xeon)."]}